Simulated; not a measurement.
{"formula": "Lu0.5Y0.5NiO3", "space_group": "P2_1/c", "property": "random alloy", "of": {"alloy": "Lu1-xYxNiO3", "x": 0.5}, "method": {"name": "r²SCAN+U (U = 2.4 eV on Ni) on a special quasirandom cell of 80 atoms, at 0 K and without the entropy of mixing; the gap is HSE06's without spin–orbit coupling, from that cell's highest filled level to its lowest empty one", "program": "The DFT code, and icet 4.0 for the arrangement", "known_error": "In our tests on 44 magnetic insulators of 3d metals, HSE06 missed the measured gap, mostly an edge of absorption, by 0.7 eV on average, and was usually too wide."}, "notes": ["The gap is that of one small arrangement, whose outermost levels may lie on a few atoms, so it can differ in a larger cell.", "HSE06 can hold up the moments of an open d shell, and open a false gap in a compound that is really a metal, or make a real gap far too wide.", "r²SCAN+U can choose the wrong magnetic order for an end member, or give one to a crystal that really has none."], "caution": "Some of these results are doubtful; see the notes after them.", "values": {"band_gap_eV": 1.16, "mixing_energy_meV_per_atom": 1.6, "interaction_parameter_eV_per_shared_site": 0.031, "formation_energy_eV_per_atom": -2.494, "net_spin_moment_μB_per_atom": 0.2, "mean_sizes_of_spin_moments_in_atomic_spheres_μB": {"Ni": 1.07}, "density_g_per_cm3": 7.59, "volume_Å3_per_atom": 10.45, "volume_above_vegards_law_percent": 0.0}, "structure": {"cell": {"a": 5.146, "b": 5.497, "c": 8.993, "beta": 124.78}, "sites": [[{"Lu": 0.5, "Y": 0.5}, "4e", 0.2289, 0.0749, 0.7495], ["Ni", "2a", 0, 0, 0], ["Ni", "2d", 0.5, 0, 0.5], ["O", "4e", 0.1475, 0.1891, 0.4481], ["O", "4e", 0.2604, 0.7045, 0.4449], ["O", "4e", 0.3632, 0.0338, 0.2565]], "relaxed_in": "r²SCAN+U", "starting_structure": "one between the relaxed LuNiO3 and YNiO3, both begun in the structure of LuNiO3, which is a measured one from the Crystallography Open Database"}, "ground_state": {"method": "r²SCAN+U", "program": "dft", "energy_above_hull_meV_per_atom": 2}, "notes_on_the_results": {"notes": ["Those differ slightly, which adds to the error of any difference between the runs, and can by itself fail a check.", "The cell's spins were started in the ferromagnetic order that was found for YNiO3, but any on Lu as they lie in LuNiO3, with its ions' orbitals filled as in the end members. No other start was tried, so a lower state may exist, and a real alloy's spins may be disordered. The mixing energy is taken from each end member's own lowest state, which for LuNiO3 is ferromagnetic.", "The structure is the supercell's average, in LuNiO3's symmetry, and the atoms lie up to 0.04 Å from its sites. A learned potential took the relaxation's first steps, and DFT finished it.", "The formation energy is relative to hcp Lu (ferromagnetic in r²SCAN, unlike the real metal; the moments lower that metal by about 25 meV per Lu atom), hcp Y (ferromagnetic in r²SCAN, unlike the real metal; the moments lower that metal by about 40 meV per Y atom), Ni's fitted energy and O₂'s fitted energy."]}, "run_times": {"this_property": ["r²SCAN+U single point, 21 runs (20 atoms): from 13 s (24 k-points, spin-polarised, light settings) to 46 s (48 k-points, spin-polarised) on 4 vCPUs (AMD EPYC), summing to 10 min.", "r²SCAN+U single point, 22 runs (spin-polarised): from 13 s (20 atoms, 96 k-points, light settings) to 87 s (40 atoms, 96 k-points) on 16 vCPUs (AMD EPYC), summing to 14 min.", "r²SCAN+U search for the lowest filling of the orbitals, 7 runs (20 atoms, 12 k-points, spin-polarised, light settings): 17 to 56 s each on 4 vCPUs (AMD EPYC), summing to 4.2 min.", "r²SCAN+U relaxation, 8 runs (spin-polarised): from 15 s (20 atoms, 54 k-points, 6 steps) to 3.6 min (40 atoms, 48 k-points, 12 steps) on 16 vCPUs (AMD EPYC), summing to 9.7 min.", "r²SCAN+U single point, 11 runs (spin-polarised, light settings): from 25 s (20 atoms, 96 k-points) to 2.2 min (40 atoms, 48 k-points) on 16 vCPUs, summing to 12 min.", "r²SCAN+U single point with band energies, 3 runs (20 atoms, 192 k-points, spin-polarised): from 26 s (bands at 15 k-points) to 43 s (bands at 201 k-points) on 16 vCPUs (AMD EPYC), summing to 1.8 min.", "The learned potential PET-OMat, first guess at the structure, which DFT may not use (20 atoms): 22 s on 4 vCPUs (Intel Xeon).", "r²SCAN+U single point, 20 runs (20 atoms): from 12 s (24 k-points, spin-polarised, light settings) to 39 s (54 k-points, spin-polarised) on 4 vCPUs (AMD EPYC), summing to 7.6 min.", "r²SCAN+U single point, 23 runs (spin-polarised): from 11 s (20 atoms, 96 k-points, light settings) to 5.0 min (80 atoms, 48 k-points) on 16 vCPUs (AMD EPYC), summing to 18 min.", "r²SCAN+U relaxation, 9 runs (spin-polarised): from 20 s (20 atoms, 54 k-points, 6 steps) to 5.1 min (80 atoms, 3×3×3 k-mesh, 6 steps) on 16 vCPUs (AMD EPYC), summing to 11 min.", "r²SCAN+U single point with band energies, 7 runs (spin-polarised): from 21 s (20 atoms, 192 k-points, bands at 45 k-points) to 9.4 min (80 atoms, 48 k-points, bands at 63 k-points) on 16 vCPUs (AMD EPYC), summing to 33 min.", "The learned potential PET-OMat, relaxations of the shaken end members, with the choice of their supercell (80 atoms): 33 s on 4 vCPUs (Intel Xeon).", "icet and the learned potential PET-OMat, search for a special quasirandom structure, and its relaxation to start DFT from (80 atoms): 34 s on 4 vCPUs (Intel Xeon).", "r²SCAN+U relaxation, unconverged, 2 runs (80 atoms, 3×3×3 k-mesh, spin-polarised, 6 steps): 8.3 to 9.1 min each on 16 vCPUs (AMD EPYC).", "HSE06 single point with band energies (80 atoms, 8 k-points, bands at 3 k-points, spin-polarised): 5.1 min on 32 vCPUs (AMD EPYC).", "Together these used 35 vCPU-hours.", "Its runs, timed or not, include those on its pure end members."]}}